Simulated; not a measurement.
{"property": "core-level binding energies and their shifts (XPS)", "surface": "amorphous Ta₂O₅ with 4.7 OH per nm²", "species": "What this step leaves on the surface.", "step": "Co-reactant's ligand exchange, on amorphous Ta₂O₅ with 4.7 OH per nm²: first Ti(NMe₂)₄ binds at O–H and loses NMe₂ as HNMe₂; and in this step H₂O replaces the grafted group's NMe₂ with OH, releasing HNMe₂", "equation": "O–Ti(NMe₂)₃* + H₂O → O–Ti(NMe₂)₂(OH)* + HNMe₂", "notation": "A star marks what is bound to the surface. The atoms before a grafted atom count the surface's hydrogens that its ligands have taken, and it may be bonded to more. NMe₂ is dimethylamido.", "molecules": ["Ti(NMe₂)₄, tetrakis(dimethylamido)titanium (TDMAT)", "H₂O, water", "HNMe₂, dimethylamine"], "structure_from": "r²SCAN+rVV10 in our DFT code relaxed it, after a search with a learned potential. In that functional the step's energy is -1.16 eV, where a negative one is downhill. That doesn't show that the step occurs, and the product may have lower forms.", "series": ["Core levels after a step on several surfaces: first Ti(NMe₂)₄ binds at X–H and loses NMe₂ as HNMe₂; and in this step H₂O replaces the grafted group's NMe₂ with OH, releasing HNMe₂, changing the surface", "Core levels after a step on amorphous Ta₂O₅ with 4.7 OH per nm²: first M(NMe₂)₄ binds at O–H and loses NMe₂ as HNMe₂; and in this step H₂O replaces the grafted group's NMe₂ with OH, releasing HNMe₂, changing the central atom M", "Core levels after a step on amorphous Ta₂O₅ with 4.7 OH per nm²: first TiL₄ binds at O–H and loses L as HL; and in this step H₂O replaces the grafted group's L with OH, releasing HL, changing the ligand L"], "slab": "The slab was cut from a glass that the learned potential PET-MAD-S 1.6 quenched from the melt, and that r²SCAN+rVV10 relaxed to zero stress. Its lower part is held, and carries three split water molecules. That potential placed the water, and annealed the slab, and r²SCAN+rVV10 then chose among several forms. Here its cell has 67 O, 24 Ta, 24 H, Ti, 4 C and 2 N in all, on 1.27 nm², which makes 0.79 of the added species per nm². This is one patch of 1.3 nm² of one glass, whose sites differ from each other and from other patches'. The clean face is metastable, as a rearranged form of a slab of 102 atoms lies about 1.0 eV lower in r²SCAN+rVV10.", "definition": "A binding energy is the energy that takes one electron out of that atom's core shell, with the other electrons relaxed and the nuclei held, as in the main line of an X-ray photoelectron spectrum (XPS). It counts from the clean face's vacuum level, with the substrate's own lines held where they are on the clean face, as spectra are aligned in practice. A measured spectrum counts from the sample's Fermi level, and so lies several eV lower, so it's the distances between the lines here, the substrate's included, that compare with one. A shift is this line less the other, so that a positive one is a higher binding energy. Its initial-state part is the change in the depth of the shell's Kohn–Sham level without a hole, and its final-state part is the rest, which is negative where the hole is better screened. Satellites, multiplets and vibrations are left out.", "method": "Plane-wave PAW DFT in VASP 6.6.1, in r²SCAN, HSE06 and PBEsol, all on that one structure, with a cutoff of 450 eV, real-space projectors, Gaussian smearing of 0.05 eV, the Γ point, and the Coulomb kernel cut off across the vacuum. The PAW files are O, Ta_pv, H, Ti_sv, C and N_GW. Each energy is the difference of two self-consistent total energies, with and without the hole (ΔSCF). The hole is spherical and has no spin, and the rest of the core is frozen. The runs have no spin. The electron leaves the slab. Our own classical correction turns the thin slab, with a hole in every cell, into a thick solid with one hole. It treats the hole as a charge in a layered dielectric (after Komsa and Pasquarello, Phys. Rev. Lett. 110, 095505, 2013), whose permittivity is the slab's own answer to a field in r²SCAN. With a hole the bands' fillings are held, with few or no empty bands, so VASP's warnings of too few bands and of their order are expected. The energy is minimised until a step gains under 3 meV, or for at most 16 steps (twice, if those still gain over 30), in PBEsol from the ground state's orbitals, and then in each other functional from the last one's. That aims at the state which grows out of the ground state, though where the hole pulls an empty level down, electrons can drift into it. Charges are Bader's, from critic2, and count the hole's own. They're only a rough guide to a shift, since a hole makes its atom's basin swell, and the border between two atoms of one element moves easily. So a species' gain of Bader electrons overstates what the hole draws from the slab, most of all where its atom is bonded to the surface. A bond here is a distance within about 0.4 Å of the sum of two covalent radii.", "scale": "The calculation gives only differences, so each functional is made to match one measured line of each element, which no shift depends on: Ti 2p3/2 at 453.8 eV from the Fermi level in titanium (as given by the X-Ray Data Booklet), with HSE06 made to match r²SCAN on TiCl4 gas instead; N 1s at 405.52 eV in NH3 gas (as given by Jana and Herbert, 2023); O 1s at 539.9 eV in H2O gas (as given by Ozaki et al., 2016); C 1s at 290.84 eV in CH4 gas (as given by Wang and Chong, 2025); Ta 4f7/2 at 21.6 eV from the Fermi level in tantalum (as given by the X-Ray Data Booklet), with HSE06 made to match r²SCAN on TaCl5 gas instead. ", "known_errors": "Our lab check was on OH, water and small molecules on oxides, half of them on TiO₂. r²SCAN missed 14 measured shifts between two lines of one element in one sample by 0.30 eV on average, or 11% of their mean size (HSE06 by 0.31 eV and PBEsol by 0.29 eV), and by 1.1 at most, and had the right sign in 14 of the 14 of 0.2 eV or more. It missed 4 distances between lines of unlike elements by 0.34 eV on average, or 0.16% (HSE06 by 0.26 eV and PBEsol by 0.53 eV), and by 0.5 at most. That met our own marks. It had no case like this one, with such a species on this sort of substrate, so these values' errors may be larger. A transition metal's own line in a compound is less sure: r²SCAN missed 6 measured shifts of Ti, Cr, Fe and Co between gases by 0.45 eV on average, or 18% (HSE06 by 0.30 eV). The scale of Ti and Ta is set in a metallic crystal, and carries over to other materials less well. On such scales r²SCAN's binding energies of gases were off from measurements by -0.1 to +0.1 eV for Sn, -1.2 to -0.3 eV for Ti, -1.1 to -0.3 eV for Cr, +0.3 to +0.4 eV for Fe and +0.2 to +0.9 eV for Co (at most 0.3%), and no other element was tested. A distance between such a line and another element's has that error too, and shifts between like compounds should be surer. On the molecules by which we chose the PAW files, r²SCAN's shifts differed on average from those of all-electron PySCF, whose whole core relaxes, by 0.09 eV for Ti (3%; 3 molecules; 0.10 eV in the final-state part alone), 0.04 eV for N (1%; 8 molecules; 0.02 eV in the final-state part alone), 0.03 eV for O (2%; 8 molecules; 0.05 eV in the final-state part alone), 0.05 eV for C (1%; 10 molecules; 0.03 eV in the final-state part alone) and 0.19 eV for Ta (6%; 3 molecules; 0.07 eV in the final-state part alone). In tests on a few insulators and semiconductors, a line moved by 0.03 eV on average and 0.16 at most with the holes twice as far apart, at the same coverage (21 holes, in PBEsol); by 0.03 eV on average and 0.10 at most with a thicker slab (9 holes, in PBEsol); by 0.01 eV on average and 0.08 at most with a finer k-mesh (15 holes, in PBEsol); by 0.03 eV on average and 0.13 at most with a cutoff of 600 eV and exact projectors (9 holes, in r²SCAN). Between our thin slabs of one compound, the distance of the substrate's own lines from each other varies by up to about 0.4 eV (0.7 in SrTiO₃). No shift of a surface species from a free molecule was checked against measurements, and such a one also has the error of the face's vacuum level. The lines are for this coverage, and include the field of the species in the other cells. In three PBEsol tests outside metals, a quarter of the coverage moved a line by 0.14 to 0.37 eV, or 14 to 27% of the species' change to the vacuum level. A line also depends on its structure: bonds 0.02 Å shorter moved one molecule's Hf 4f by 0.22 eV.", "doubts_on_the_structure": ["Each line's atom is described by its bonds in the structure that was used."], "substrate": {"about": "Its own lines are of a hole on one atom near the clean slab's middle, which is only 6 Å under its outermost atoms, moved by their initial-state shifts to the mean of that element's atoms there.", "binding_energy_eV": {"Ta 4f7/2": {"r²SCAN": 31.09, "HSE06": 31.19, "PBEsol": 30.48}, "O 1s": {"r²SCAN": 535.23, "HSE06": 535.32, "PBEsol": 535.34}}, "standard_deviation_of_those_atoms'_levels_in_r²SCAN_eV": {"Ta": 0.24, "O": 0.39}, "electronic_permittivity_in_the_slab's_middle_in_r²SCAN": 4.7, "change_of_the_vacuum_level_from_the_clean_face's_in_r²SCAN_eV": -0.04}, "lines": [{"line": "Ti 2p3/2", "atom": "Ti1", "which_is": "Ti in C4H13N2OTi, bonded to O and 2 N, and to 2 O of the surface", "atoms_like_it_with_itself": 1, "bond_lengths_ang": {"O": [1.75], "N": [1.86, 2.15], "surface O": [2.04, 2.08]}, "height_over_the_clean_face's_outermost_heavy_atom_ang": -0.9, "binding_energy_eV": {"r²SCAN": 461.58, "HSE06": 461.62, "PBEsol": 461.26}, "shifts": [{"from": "free Ti(NMe2)4's Ti bonded to 4 N", "eV": {"r²SCAN": 1.01, "HSE06": 1.06, "PBEsol": 0.95}, "initial-state_part_in_r²SCAN_eV": 1.66, "final-state_part_in_r²SCAN_eV": -0.65}], "in_r²SCAN": {"bader_charge_without_and_with_the_hole_e": [2.15, 1.92], "species'_gain_of_bader_electrons_with_the_hole": 0.4, "correction_for_the_hole's_images_already_included_eV": 2.61}}, {"line": "N 1s", "atom": "N2", "which_is": "N in C4H13N2OTi, bonded to 2 C and Ti, and to Ta of the surface", "atoms_like_it_with_itself": 1, "bond_lengths_ang": {"C": [1.47, 1.48], "Ti": [2.15], "surface Ta": [2.26]}, "height_over_the_clean_face's_outermost_heavy_atom_ang": -1.7, "binding_energy_eV": {"r²SCAN": 402.58, "HSE06": 402.73, "PBEsol": 402.72}, "shifts": [{"from": "free Ti(NMe2)4's N bonded to 2 C and Ti", "eV": {"r²SCAN": -0.26, "HSE06": -0.17, "PBEsol": -0.28}, "initial-state_part_in_r²SCAN_eV": 0.81, "final-state_part_in_r²SCAN_eV": -1.07}], "in_r²SCAN": {"bader_charge_without_and_with_the_hole_e": [-1.27, -1.2], "species'_gain_of_bader_electrons_with_the_hole": 0.27, "correction_for_the_hole's_images_already_included_eV": 2.48}}, {"line": "O 1s", "atom": "O3", "which_is": "O in C4H13N2OTi, bonded to H and Ti", "atoms_like_it_with_itself": 1, "bond_lengths_ang": {"H": [1.0], "Ti": [1.75]}, "hydrogen_bonds": ["donated to O, 1.63 Å from the H"], "height_over_the_clean_face's_outermost_heavy_atom_ang": 0.4, "binding_energy_eV": {"r²SCAN": 535.69, "HSE06": 535.68, "PBEsol": 535.72}, "shifts": [{"from": "the substrate's own line", "eV": {"r²SCAN": 0.46, "HSE06": 0.36, "PBEsol": 0.38}, "initial-state_part_in_r²SCAN_eV": -0.21, "final-state_part_in_r²SCAN_eV": 0.67}, {"from": "free H2O's O bonded to 2 H", "eV": {"r²SCAN": -4.21, "HSE06": -4.22, "PBEsol": -4.18}, "initial-state_part_in_r²SCAN_eV": -0.44, "final-state_part_in_r²SCAN_eV": -3.77}], "in_r²SCAN": {"bader_charge_without_and_with_the_hole_e": [-1.23, -0.78], "species'_gain_of_bader_electrons_with_the_hole": 0.25, "correction_for_the_hole's_images_already_included_eV": 2.65}}, {"line": "C 1s", "atom": "C4", "which_is": "C in C4H13N2OTi, bonded to 3 H and N", "atoms_like_it_with_itself": 2, "bond_lengths_ang": {"H": [1.09, 1.1, 1.1], "N": [1.47]}, "height_over_the_clean_face's_outermost_heavy_atom_ang": -1.7, "binding_energy_eV": {"r²SCAN": 289.58, "HSE06": 289.63, "PBEsol": 289.51}, "shifts": [{"from": "free Ti(NMe2)4's C bonded to 3 H and N (the mean of 8 such atoms, at 290.83 eV in r²SCAN, which lie from 290.77 to 290.88)", "eV": {"r²SCAN": -1.25, "HSE06": -1.22, "PBEsol": -1.29}, "initial-state_part_in_r²SCAN_eV": -0.05, "final-state_part_in_r²SCAN_eV": -1.2}], "in_r²SCAN": {"bader_charge_without_and_with_the_hole_e": [0.28, -0.77], "species'_gain_of_bader_electrons_with_the_hole": 0.17, "correction_for_the_hole's_images_already_included_eV": 2.47}}, {"line": "C 1s", "atom": "C5", "which_is": "C in C4H13N2OTi, bonded to 3 H and N", "atoms_like_it_with_itself": 2, "bond_lengths_ang": {"H": [1.09, 1.1, 1.1], "N": [1.44]}, "height_over_the_clean_face's_outermost_heavy_atom_ang": 1.4, "binding_energy_eV": {"r²SCAN": 290.57, "HSE06": 290.61, "PBEsol": 290.53}, "shifts": [{"from": "free Ti(NMe2)4's C bonded to 3 H and N (the mean of 8 such atoms, at 290.83 eV in r²SCAN, which lie from 290.77 to 290.88)", "eV": {"r²SCAN": -0.26, "HSE06": -0.24, "PBEsol": -0.28}, "initial-state_part_in_r²SCAN_eV": 0.51, "final-state_part_in_r²SCAN_eV": -0.77}], "in_r²SCAN": {"bader_charge_without_and_with_the_hole_e": [0.36, -0.73], "species'_gain_of_bader_electrons_with_the_hole": 0.17, "range_of_the_like_atoms'_initial-state_shifts_from_this_one_eV": [0.0, 0.1], "correction_for_the_hole's_images_already_included_eV": 2.89}}, {"line": "N 1s", "atom": "N6", "which_is": "N in C4H13N2OTi, bonded to 2 C and Ti", "atoms_like_it_with_itself": 1, "bond_lengths_ang": {"C": [1.44, 1.44], "Ti": [1.86]}, "height_over_the_clean_face's_outermost_heavy_atom_ang": 0.0, "binding_energy_eV": {"r²SCAN": 402.87, "HSE06": 402.92, "PBEsol": 403.03}, "shifts": [{"from": "free Ti(NMe2)4's N bonded to 2 C and Ti", "eV": {"r²SCAN": 0.03, "HSE06": 0.02, "PBEsol": 0.03}, "initial-state_part_in_r²SCAN_eV": 1.01, "final-state_part_in_r²SCAN_eV": -0.98}], "in_r²SCAN": {"bader_charge_without_and_with_the_hole_e": [-1.23, -1.17], "species'_gain_of_bader_electrons_with_the_hole": 0.23, "correction_for_the_hole's_images_already_included_eV": 2.65}}, {"line": "O 1s", "atom": "O7", "which_is": "surface O bonded to H and Ta, and to Ti of the species", "atoms_like_it_with_itself": 1, "bond_lengths_ang": {"H": [0.97], "Ta": [2.08], "species Ti": [2.08]}, "height_over_the_clean_face's_outermost_heavy_atom_ang": -1.1, "binding_energy_eV": {"r²SCAN": 536.38, "HSE06": 536.45, "PBEsol": 536.34}, "shifts": [{"from": "the substrate's own line", "eV": {"r²SCAN": 1.14, "HSE06": 1.13, "PBEsol": 1.0}, "initial-state_part_in_r²SCAN_eV": 0.16, "final-state_part_in_r²SCAN_eV": 0.98}], "in_r²SCAN": {"bader_charge_without_and_with_the_hole_e": [-1.31, -0.81], "correction_for_the_hole's_images_already_included_eV": 2.48}}, {"line": "Ta 4f7/2", "atom": "Ta8", "which_is": "surface Ta bonded to 5 O, and to N of the species", "atoms_like_it_with_itself": 1, "bond_lengths_ang": {"O": [1.93, 1.94, 1.95, 1.97, 2.06], "species N": [2.26]}, "height_over_the_clean_face's_outermost_heavy_atom_ang": -3.7, "binding_energy_eV": {"r²SCAN": 30.73, "HSE06": 30.81, "PBEsol": 30.14}, "shifts": [{"from": "the substrate's own line", "eV": {"r²SCAN": -0.36, "HSE06": -0.38, "PBEsol": -0.34}, "initial-state_part_in_r²SCAN_eV": -0.23, "final-state_part_in_r²SCAN_eV": -0.13}], "in_r²SCAN": {"bader_charge_without_and_with_the_hole_e": [2.92, 2.77], "correction_for_the_hole's_images_already_included_eV": 2.29}}, {"line": "O 1s", "atom": "O9", "which_is": "surface O bonded to 2 Ta", "atoms_like_it_with_itself": 1, "bond_lengths_ang": {"Ta": [1.93, 1.95]}, "height_over_the_clean_face's_outermost_heavy_atom_ang": -1.9, "binding_energy_eV": {"r²SCAN": 534.96, "HSE06": 534.99, "PBEsol": 535.03}, "shifts": [{"from": "the substrate's own line", "eV": {"r²SCAN": -0.27, "HSE06": -0.33, "PBEsol": -0.31}, "initial-state_part_in_r²SCAN_eV": -0.26, "final-state_part_in_r²SCAN_eV": -0.01}], "in_r²SCAN": {"bader_charge_without_and_with_the_hole_e": [-1.18, -0.73], "correction_for_the_hole's_images_already_included_eV": 2.38}}, {"line": "O 1s", "atom": "O10", "which_is": "surface O bonded to 2 Ta, and to Ti of the species", "atoms_like_it_with_itself": 1, "bond_lengths_ang": {"Ta": [2.01, 2.06], "species Ti": [2.04]}, "height_over_the_clean_face's_outermost_heavy_atom_ang": -2.9, "binding_energy_eV": {"r²SCAN": 535.15, "HSE06": 535.22, "PBEsol": 535.22}, "shifts": [{"from": "the substrate's own line", "eV": {"r²SCAN": -0.09, "HSE06": -0.1, "PBEsol": -0.12}, "initial-state_part_in_r²SCAN_eV": -0.05, "final-state_part_in_r²SCAN_eV": -0.04}], "in_r²SCAN": {"bader_charge_without_and_with_the_hole_e": [-1.25, -0.78], "correction_for_the_hole's_images_already_included_eV": 2.37}}], "agreement_of_the_functionals": {"shifts_whose_sign_they_agree_on": 9, "shifts_whose_sign_they_disagree_on": 0, "other_shifts_within_0.1_eV_of_zero_in_one_or_more": 2, "their_mean_span": "0.07 eV, or 8% of the shifts' mean size"}, "clean_face's_top_atoms'_binding_energies_in_r²SCAN_eV": ["O bonded to H and Ta, 1.2 Å deep: 535.55", "O bonded to H and Ta, 0.3 Å deep: 537.35", "Ta bonded to 5 O, 3.6 Å deep: 30.95", "O bonded to H and 2 Ta, 1.8 Å deep: 536.95", "O bonded to 2 Ta, 3.0 Å deep: 535.31", "Ta bonded to 6 O, 2.8 Å deep: 30.89", "O bonded to 3 Ta, 2.8 Å deep: 535.59"], "structure": {"about": "In Å, with z along the outward normal. The atoms with lines are numbered, and the rest of the species and the slab's nearest atoms follow.", "cell_ang": [[11.128, 0.0, 0.0], [-0.443, 11.412, 0.0], [0.0, 0.0, 24.0]], "atoms": ["Ti1 0.00 0.00 0.00", "N2 -0.67 1.89 -0.79", "O3 1.00 0.62 1.29", "C4 -2.14 1.91 -0.83", "C5 -1.92 -0.40 2.25", "N6 -1.55 -0.55 0.86", "O7 0.81 -1.91 -0.21", "Ta8 0.36 1.75 -2.79", "O9 2.91 -0.37 -1.04", "O10 0.41 -0.16 -2.00", "C -0.24 3.07 0.00", "H -2.53 1.06 -1.40", "H -2.51 2.82 -1.31", "H -2.55 1.86 0.19", "H 0.83 3.08 0.14", "H -0.52 3.99 -0.53", "H -0.73 3.07 0.98", "C -2.52 -1.24 0.06", "H -1.13 0.11 2.80", "H -2.85 0.17 2.35", "H -2.08 -1.38 2.72", "H -2.19 -1.31 -0.98", "H -2.68 -2.27 0.41", "H -3.49 -0.72 0.07", "H 1.95 0.93 1.32", "H 0.27 -2.71 -0.14", "O 3.45 1.44 0.92", "Ta 3.57 1.44 -1.06", "O 0.56 3.57 -3.38", "O 1.09 0.96 -4.41", "O -1.42 2.21 -3.42", "Ta 1.78 -1.62 -2.02", "O 1.93 2.09 -1.65", "H 5.61 -0.24 -0.31", "H -1.00 -5.49 -0.77", "H 3.87 2.15 1.41", "O -3.92 1.01 -3.39", "O -2.40 -3.45 -2.18", "O -0.37 -4.91 -1.20", "O 5.53 0.51 -0.91", "O 0.59 -3.01 -2.67", "O 3.18 -3.02 -1.73", "O 2.35 -1.15 -3.75", "O 6.14 -1.66 -2.14", "O 4.32 1.29 -2.87", "O -4.69 4.39 -2.39", "O -1.58 -0.12 -4.37", "O -2.20 5.22 -3.27", "Ta -1.05 4.03 -4.40"]}, "run_times": ["the ground state of a slab in VASP, in PBEsol and then r²SCAN and then HSE06, with its answer to a field (122 atoms): 1,594 s on 16 vCPUs (Intel Xeon).", "a core hole of a slab in VASP, in PBEsol and then r²SCAN and then HSE06, 10 runs (122 atoms): 967 to 1,661 s each on 16 vCPUs (AMD EPYC, Intel Xeon)."]}